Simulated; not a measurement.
{"formula": "K2TlCrBr6", "space_group": "P2_1/c", "property": "electric field gradients and quadrupole couplings", "method": {"name": "r²SCAN+U+rVV10 (U = 1 eV on Cr)", "program": "dft", "known_error": "In our tests on 74 crystals, none a known magnet or with a U, 83 quadrupole couplings lay typically 10% from the measured ones, but small ones can be far off, and in four salts with nearly degenerate d orbitals Fe's Mössbauer splittings were mostly 1.6 to 3 times too large."}, "notes": ["The gradients are for atoms at rest. Vzz is the tensor's principal value of largest size. A coupling is the size of eQVzz/h, for the isotope's tabulated quadrupole moment Q (Stone, IAEA, INDC(NDS)-0833, 2021). A site's number counts its element's sites in the structure's order.", "Spin–orbit coupling is left out, which can move the gradients at and beside Tl. In our tests it moved some heavy elements' by next to nothing, and Bi's in Bi₂Se₃ by over half.", "We haven't compared a gradient at Tl with measurement, so the known error doesn't cover it.", "The gradients are those of the magnetic state, whose order, uneven filling of the orbitals or slight distortion can give a site a gradient or an asymmetry that the structure's symmetry forbids. Where it makes a site's atoms differ, the largest is given. An NQR line leaves out the hyperfine field of that order, which would split it.", "The remaining notes are on the crystal's structure and ground state.", "In our tests on five chlorides and bromides, the gap in r²SCAN with a U was up to 1.5 eV too narrow.", "r²SCAN+U+rVV10 can choose the wrong magnetic order, or give one to a crystal that really has none."], "values": {"sites": {"K": {"Vzz_1e21_V_per_m2": -1.01, "asymmetry": 0.71, "isotope": "39K", "quadrupole_coupling_size_MHz": 1.47, "highest_NQR_line_MHz": 0.796}, "Tl": {"Vzz_1e21_V_per_m2": 3.32, "asymmetry": 0.57}, "Cr": {"Vzz_1e21_V_per_m2": 0.6, "asymmetry": 0.59, "isotope": "53Cr", "quadrupole_coupling_size_MHz": 2.19, "highest_NQR_line_MHz": 1.16}, "Br1": {"Vzz_1e21_V_per_m2": 26.7, "asymmetry": 0.17, "Vzz_axis": "towards a neighbouring Cr", "isotope": "79Br", "quadrupole_coupling_size_MHz": 199, "highest_NQR_line_MHz": 100.0}, "Br2": {"Vzz_1e21_V_per_m2": 26.2, "asymmetry": 0.03, "Vzz_axis": "towards a neighbouring Cr", "isotope": "79Br", "quadrupole_coupling_size_MHz": 196, "highest_NQR_line_MHz": 98.0}, "Br3": {"Vzz_1e21_V_per_m2": 27.1, "asymmetry": 0.07, "Vzz_axis": "towards a neighbouring Cr", "isotope": "79Br", "quadrupole_coupling_size_MHz": 203, "highest_NQR_line_MHz": 101}}}, "structure": {"cell": {"a": 7.303, "b": 8.064, "c": 13.129, "beta": 124.89}, "sites": [["K", "4e", 0.2939, 0.093, 0.7546], ["Tl", "2a", 0, 0, 0], ["Cr", "2d", 0.5, 0, 0.5], ["Br", "4e", 0.1613, 0.0345, 0.2801], ["Br", "4e", 0.2621, 0.6565, 0.0516], ["Br", "4e", 0.4118, 0.2262, 0.0592]], "relaxed_in": "r²SCAN+U+rVV10 (U = 1 eV on Cr)", "starting_structure": "a calculated one from the Alexandria database"}, "ground_state": {"method": "r²SCAN+U+rVV10", "program": "dft", "energy_above_hull_meV_per_atom": 21, "magnetic_order": "antiferromagnetic"}, "notes_on_the_results": {"notes": ["By Löwdin's projections, Br1's p orbital along the axis of Vzz holds 1.67 electrons, and the two across it 1.92 each on average; Br2's p orbital along the axis of Vzz holds 1.67 electrons, and the two across it 1.92 each on average; Br3's p orbital along the axis of Vzz holds 1.67 electrons, and the two across it 1.92 each on average. These counts move charge from anions to cations, so they compare only between sites with like neighbours, and to about 0.03 electron. In our tests such counts followed large changes of a gradient, but not always those of about 10%."]}, "run_times": {"this_property": ["r²SCAN+U+rVV10 single point with electric field gradients (40 atoms, 36 k-points, spin-polarised): 1.7 min on 16 vCPUs (Intel Xeon).", "r²SCAN+U+rVV10 single point (40 atoms, 36 k-points, spin-polarised): 2.4 min on 16 vCPUs (Intel Xeon).", "Together these used 66 vCPU-minutes."]}}